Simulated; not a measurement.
{"formula": "KNaLiBr3", "space_group": "P2_1/m", "property": "relaxed structure and formation energy", "method": {"name": "r²SCAN+rVV10", "program": "dft"}, "notes": ["A learned potential took the relaxation's first steps, and DFT finished it. No distortion of lower symmetry was looked for, except any that an order of spins or orbitals brings, so the crystal may be unstable against one.", "The hull is built from a list of measured and predicted phases of these elements, in the same method. Most of those were relaxed by a learned potential and then loosely by DFT, which in a few left the potential's cell as it was.", "A label such as Br1 counts that element's sites, in the structure's order.", "The formation energy is relative to bcc K, bcc Na, bcc Li and solid Br₂.", "Our list of phases has no other structure of this formula, so none was compared.", "The gap of a halide in r²SCAN+rVV10 is typically 25 to 35% too narrow, by our tests."], "structure": {"cell": {"a": 8.733, "b": 4.286, "c": 9.552, "beta": 105.12}, "sites": [["K", "2e", 0.1998, 0.25, 0.2281], ["Na", "2e", 0.6588, 0.25, 0.1327], ["Li", "2e", 0.1015, 0.25, 0.6092], ["Br", "2e", 0.1026, 0.25, 0.8647], ["Br", "2e", 0.5448, 0.25, 0.8205], ["Br", "2e", 0.8043, 0.25, 0.4784]], "relaxed_in": "r²SCAN+rVV10", "before_relaxation": {"source": "a calculated one from the Alexandria database", "space_group": "P2_1/m", "cell": {"a": 9.065, "b": 4.337, "c": 9.927, "beta": 104.04}, "sites": [["K", "2e", 0.1927, 0.25, 0.214], ["Na", "2e", 0.6564, 0.25, 0.1366], ["Li", "2e", 0.0954, 0.25, 0.6038], ["Br", "2e", 0.1047, 0.25, 0.8551], ["Br", "2e", 0.554, 0.25, 0.8314], ["Br", "2e", 0.8099, 0.25, 0.481]]}}, "values": {"formation_energy_eV_per_atom": -1.805, "energy_above_hull_meV_per_atom": 33, "cohesive_energy_eV_per_atom": 3.16, "band_gap_eV": 4.97, "gap_is_direct": true, "least_direct_gap_eV": 4.97, "density_g_per_cm3": 2.97, "volume_Å3_per_atom": 28.77, "magnetic_order": "none", "dimensions_of_bonding": 3, "is_polar": false, "nearest_neighbours_Å": {"Li–Br": 2.44, "Na–Br": 2.89, "K–Br": 3.21}, "neighbours": {"K": "7 Br at 3.21 to 3.54 Å", "Na": "6 Br (3 at 2.89, 2 at 2.98 and 1 at 3.21 Å) [NaBr₆ octahedron, uneven bonds, angles 84 to 96°]", "Li": "4 Br (1 at 2.44, 2 at 2.52 and 1 at 2.57 Å) [LiBr₄ tetrahedron, angles 102 to 117°]", "Br1": "1 Li at 2.44 Å, 2 Na at 2.98 Å and 3 K (2 at 3.34 and 1 at 3.35 Å)", "Br2": "3 Na at 2.89 Å and 2 K at 3.21 Å", "Br3": "3 Li (2 at 2.52 and 1 at 2.57 Å), 1 Na at 3.21 Å and 2 K at 3.54 Å"}, "shortest_distances_of_other_pairs_Å": {"Li–Li": 3.19, "Na–Li": 3.52, "Na–Na": 3.88, "K–Li": 3.95}, "lowest_mixture_of_other_formulas": [{"formula": "KBr", "space_group": "Fm-3m", "share_of_atoms": 0.333, "formation_energy_eV_per_atom": -1.979, "structure_is_from": "the Materials Project"}, {"formula": "LiBr", "space_group": "Fm-3m", "share_of_atoms": 0.333, "formation_energy_eV_per_atom": -1.736, "structure_is_from": "the Materials Project"}, {"formula": "NaBr", "space_group": "Fm-3m", "share_of_atoms": 0.333, "formation_energy_eV_per_atom": -1.8, "structure_is_from": "the Materials Project"}], "energy_above_that_mixture_meV_per_atom": 33}, "notes_on_the_results": {"notes": ["Through its 6 Br, Na shares edges with 4 Na and 2 Li, and a corner with 1 Li. Through its 4 Br, Li shares edges with 2 Na and 2 Li, and corners with 1 Na and 2 Li (Li–Br–Li 117°). That count leaves out K.", "No moments survive from a start with parallel spins.", "The band gap is direct, at Γ."], "on_the_method": {"known_error": "On compounds with a large volume per atom in our tests, it missed measured formation enthalpies by 0.06 eV per atom and volumes by 1.7% on average. Its competing phases and elements may have used any of our builds. Put on one zero, their energies agreed within 0.13 meV per atom in nine of ten, but about one magnetic run in fifty ended in another state."}}, "run_times": {"relaxation_and_ground_state": ["The learned potential PET-MAD, first guess at the structure, which DFT may not use (12 atoms): 11 s on 4 vCPUs (AMD EPYC).", "r²SCAN+rVV10 single point (12 atoms, 24 k-points, spin-polarised): 12 s on 4 vCPUs (AMD EPYC).", "r²SCAN+rVV10 single point (12 atoms, 120 k-points): 4 s on 16 vCPUs (AMD EPYC).", "r²SCAN+rVV10 relaxation (12 atoms, 24 k-points, 5 steps): 10 s on 16 vCPUs (Intel Xeon).", "r²SCAN+rVV10 single point with band energies (12 atoms, 30 k-points, bands at 72 k-points): 5 s on 16 vCPUs (AMD EPYC).", "r²SCAN+rVV10 single point with band energies (12 atoms, 30 k-points, bands at 11 k-points): 6 s on 4 vCPUs (AMD EPYC).", "Together these used 7.0 vCPU-minutes."]}}